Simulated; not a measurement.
{"series": "Wet etching by H₂O₂, as an oxidant, with 3 further water molecules: M(OH)₂(H₂O)–PH₂", "what_changes": "the element M", "about": "These values are gathered from the members' own records, and the series may have further members that aren't given here. A pair of members is compared in the methods that have both. The methods disagree on it if two put it in opposite orders, each by more than any stated margin, and it's otherwise too close to tell if one is within that margin. Signs are counted likewise. A percentage is null where the mean size is within the margin. Agreement between methods doesn't show that they're right.", "quantities": [{"quantity": "the free-energy barrier at 25 °C, in kJ/mol, as the largest rise from the separate reactants, their complex or an intermediate", "methods_and_checks": ["Each cluster is a free molecule, whose name gives the bond that breaks after a dash, or as atoms 1 and 2 of its SMILES, and one step's rate isn't a film's etch rate. The functionals' values are def2-TZVPD single points by PySCF 2.15.1, in SMD water unless another continuum is named, on B3LYP-D4's structures, which a learned potential proposed, and with B3LYP-D4's vibrations. Any CCSD(T) is Psi4 1.11's DLPNO, with MP2's correction to the basis limit and ωB97M-V's solvation. The separate reactants are the cluster alone, and the etchant with its waters, each at 1 mol/L but for water, which is pure. Every method's barrier is along the path whose top is the lowest found by ωB97M-V, though it may start from a minimum beside that path, and every method's highest free energy is on that same path, which needn't be the lowest by the other methods. These calculations missed their check against measurements. ωB97M-V's barriers are 13 kJ/mol (17%) off on average for molecules in water, and order 49 of 53 clearly different pairs rightly, but its differences are about as far off as the measured ones are large. Against films' etch rates it's 27 kJ/mol (30%) off for Si, Ge and their compounds, and 44 (54%) too low for metals' oxides. It orders only 24 of 35 clear pairs of films rightly, and wrongly makes nitride faster than silica in dilute HF, and Ge slower than Si in H₂O₂.", "A metal starts with at most four neighbours here, fewer than it has in many solids, and so may react far more easily than its film. Its levels include its uptake of water, which is taken to be fast, so they aren't like for like with a nonmetal's. It can take up only the case's own few waters, which it shares with any second metal, so it may still have too few.", "In our oxidations by peroxides, ωB97M-V is on average 14 kJ/mol (about 12% of the barrier) above CCSD(T) at 100 highest saddles whose O–O is over 1.7 Å, by up to 49, but on average level with it at 292 shorter ones. So a barrier with a long O–O is probably too high, and its choice between two mechanisms with unlike O–O lengths is unreliable.", "The products' complex is the lowest oxidised form that was found, which may lie further steps beyond the last saddle."], "members": [{"member": "Al(OH)₂(H₂O)–PH₂", "note": "Oxidation in several steps. Its record lists a doubt.", "ωB97M-V": 77.5, "PBE0-D3(BJ)": 55.2, "r²SCAN-D4": 35.0, "LC-ωPBE-D3(BJ)": 95.8, "CCSD(T)": 60.3, "ωB97M-V in C-PCM": 74.4}, {"member": "Ga(OH)₂(H₂O)–PH₂", "note": "Oxidation in several steps.", "ωB97M-V": 101.6, "PBE0-D3(BJ)": 97.0, "r²SCAN-D4": 63.4, "LC-ωPBE-D3(BJ)": 120.8, "CCSD(T)": 83.9, "ωB97M-V in C-PCM": 99.0}, {"member": "In(OH)₂(H₂O)–PH₂", "note": "Oxidation in several steps. Its record lists a doubt.", "ωB97M-V": 124.4, "PBE0-D3(BJ)": 105.7, "r²SCAN-D4": 78.5, "LC-ωPBE-D3(BJ)": 141.3, "CCSD(T)": 97.3, "ωB97M-V in C-PCM": 130.6}], "agreement": {"margin": 4.0, "all methods": {"on_each_member's_sign": {"agree": 3, "disagree": 0}, "on_each_pair's_order": {"agree": 3, "disagree": 0}}, "PBE0-D3(BJ) against ωB97M-V": {"on_each_member's_sign": {"agree": 3, "disagree": 0}, "on_each_pair's_order": {"agree": 3, "disagree": 0}, "mean_difference": -15.2, "mean_absolute_difference_as_percent_of_the_mean_size": 15.0, "mean_absolute_difference_in_changes_between_members_as_percent_of_their_mean_size": 37.7}, "r²SCAN-D4 against ωB97M-V": {"on_each_member's_sign": {"agree": 3, "disagree": 0}, "on_each_pair's_order": {"agree": 3, "disagree": 0}, "mean_difference": -42.2, "mean_absolute_difference_as_percent_of_the_mean_size": 41.7, "mean_absolute_difference_in_changes_between_members_as_percent_of_their_mean_size": 16.4}, "LC-ωPBE-D3(BJ) against ωB97M-V": {"on_each_member's_sign": {"agree": 3, "disagree": 0}, "on_each_pair's_order": {"agree": 3, "disagree": 0}, "mean_difference": 18.1, "mean_absolute_difference_as_percent_of_the_mean_size": 17.9, "mean_absolute_difference_in_changes_between_members_as_percent_of_their_mean_size": 4.9}, "CCSD(T) against ωB97M-V": {"on_each_member's_sign": {"agree": 3, "disagree": 0}, "on_each_pair's_order": {"agree": 3, "disagree": 0}, "mean_difference": -20.7, "mean_absolute_difference_as_percent_of_the_mean_size": 20.4, "mean_absolute_difference_in_changes_between_members_as_percent_of_their_mean_size": 21.1}, "ωB97M-V in C-PCM against ωB97M-V": {"on_each_member's_sign": {"agree": 3, "disagree": 0}, "on_each_pair's_order": {"agree": 3, "disagree": 0}, "mean_difference": 0.167, "mean_absolute_difference_as_percent_of_the_mean_size": 3.9, "mean_absolute_difference_in_changes_between_members_as_percent_of_their_mean_size": 19.8}}}, {"quantity": "the path's highest free energy above the separate reactants at 25 °C, in kJ/mol", "methods_and_checks": ["Each cluster is a free molecule, whose name gives the bond that breaks after a dash, or as atoms 1 and 2 of its SMILES, and one step's rate isn't a film's etch rate. The functionals' values are def2-TZVPD single points by PySCF 2.15.1, in SMD water unless another continuum is named, on B3LYP-D4's structures, which a learned potential proposed, and with B3LYP-D4's vibrations. Any CCSD(T) is Psi4 1.11's DLPNO, with MP2's correction to the basis limit and ωB97M-V's solvation. The separate reactants are the cluster alone, and the etchant with its waters, each at 1 mol/L but for water, which is pure. Every method's barrier is along the path whose top is the lowest found by ωB97M-V, though it may start from a minimum beside that path, and every method's highest free energy is on that same path, which needn't be the lowest by the other methods. These calculations missed their check against measurements. ωB97M-V's barriers are 13 kJ/mol (17%) off on average for molecules in water, and order 49 of 53 clearly different pairs rightly, but its differences are about as far off as the measured ones are large. Against films' etch rates it's 27 kJ/mol (30%) off for Si, Ge and their compounds, and 44 (54%) too low for metals' oxides. It orders only 24 of 35 clear pairs of films rightly, and wrongly makes nitride faster than silica in dilute HF, and Ge slower than Si in H₂O₂.", "A metal starts with at most four neighbours here, fewer than it has in many solids, and so may react far more easily than its film. Its levels include its uptake of water, which is taken to be fast, so they aren't like for like with a nonmetal's. It can take up only the case's own few waters, which it shares with any second metal, so it may still have too few.", "In our oxidations by peroxides, ωB97M-V is on average 14 kJ/mol (about 12% of the barrier) above CCSD(T) at 100 highest saddles whose O–O is over 1.7 Å, by up to 49, but on average level with it at 292 shorter ones. So a barrier with a long O–O is probably too high, and its choice between two mechanisms with unlike O–O lengths is unreliable.", "The products' complex is the lowest oxidised form that was found, which may lie further steps beyond the last saddle."], "members": [{"member": "Al(OH)₂(H₂O)–PH₂", "ωB97M-V": 42.3, "PBE0-D3(BJ)": 20.0, "r²SCAN-D4": 14.3, "LC-ωPBE-D3(BJ)": 53.3, "CCSD(T)": 49.3, "ωB97M-V in C-PCM": 30.0}, {"member": "Ga(OH)₂(H₂O)–PH₂", "ωB97M-V": 96.0, "PBE0-D3(BJ)": 80.3, "r²SCAN-D4": 43.5, "LC-ωPBE-D3(BJ)": 114.1, "CCSD(T)": 83.9, "ωB97M-V in C-PCM": 83.0}, {"member": "In(OH)₂(H₂O)–PH₂", "ωB97M-V": 109.3, "PBE0-D3(BJ)": 87.4, "r²SCAN-D4": 48.0, "LC-ωPBE-D3(BJ)": 127.7, "CCSD(T)": 91.9, "ωB97M-V in C-PCM": 100.5}], "agreement": {"margin": 4.0, "all methods": {"on_each_member's_sign": {"agree": 3, "disagree": 0}, "on_each_pair's_order": {"agree": 3, "disagree": 0}}, "PBE0-D3(BJ) against ωB97M-V": {"on_each_member's_sign": {"agree": 3, "disagree": 0}, "on_each_pair's_order": {"agree": 3, "disagree": 0}, "mean_difference": -20.0, "mean_absolute_difference_as_percent_of_the_mean_size": 24.2, "mean_absolute_difference_in_changes_between_members_as_percent_of_their_mean_size": 9.9}, "r²SCAN-D4 against ωB97M-V": {"on_each_member's_sign": {"agree": 3, "disagree": 0}, "on_each_pair's_order": {"agree": 3, "disagree": 0}, "mean_difference": -47.3, "mean_absolute_difference_as_percent_of_the_mean_size": 57.3, "mean_absolute_difference_in_changes_between_members_as_percent_of_their_mean_size": 49.7}, "LC-ωPBE-D3(BJ) against ωB97M-V": {"on_each_member's_sign": {"agree": 3, "disagree": 0}, "on_each_pair's_order": {"agree": 3, "disagree": 0}, "mean_difference": 15.8, "mean_absolute_difference_as_percent_of_the_mean_size": 19.2, "mean_absolute_difference_in_changes_between_members_as_percent_of_their_mean_size": 11.0}, "CCSD(T) against ωB97M-V": {"on_each_member's_sign": {"agree": 3, "disagree": 0}, "on_each_pair's_order": {"agree": 3, "disagree": 0}, "mean_difference": -7.5, "mean_absolute_difference_as_percent_of_the_mean_size": 14.7, "mean_absolute_difference_in_changes_between_members_as_percent_of_their_mean_size": 36.4}, "ωB97M-V in C-PCM against ωB97M-V": {"on_each_member's_sign": {"agree": 3, "disagree": 0}, "on_each_pair's_order": {"agree": 3, "disagree": 0}, "mean_difference": -11.4, "mean_absolute_difference_as_percent_of_the_mean_size": 13.8, "mean_absolute_difference_in_changes_between_members_as_percent_of_their_mean_size": 6.3}}}, {"quantity": "the free energy of the whole reaction with the neutral reagent, between separate molecules with no explicit water at 25 °C, in kJ/mol", "methods_and_checks": ["Each cluster is a free molecule, whose name gives the bond that breaks after a dash, or as atoms 1 and 2 of its SMILES, and one step's rate isn't a film's etch rate. The functionals' values are def2-TZVPD single points by PySCF 2.15.1, in SMD water unless another continuum is named, on B3LYP-D4's structures, which a learned potential proposed, and with B3LYP-D4's vibrations. Any CCSD(T) is Psi4 1.11's DLPNO, with MP2's correction to the basis limit and ωB97M-V's solvation. The separate reactants are the cluster alone, and the etchant with its waters, each at 1 mol/L but for water, which is pure.", "Against eight measured equilibria, ωB97M-V's net reactions are 28 kJ/mol (109%) too favourable for the four in which HF replaces a borate's OH, and 6 (47%) off on average for the rest."], "members": [{"member": "Al(OH)₂(H₂O)–PH₂", "ωB97M-V": -412.3, "PBE0-D3(BJ)": -393.4, "r²SCAN-D4": -402.6, "LC-ωPBE-D3(BJ)": -405.0, "CCSD(T)": -419.1, "ωB97M-V in C-PCM": -414.1}, {"member": "Ga(OH)₂(H₂O)–PH₂", "ωB97M-V": -337.3, "PBE0-D3(BJ)": -322.6, "r²SCAN-D4": -328.5, "LC-ωPBE-D3(BJ)": -336.5, "CCSD(T)": -344.1, "ωB97M-V in C-PCM": -336.1}, {"member": "In(OH)₂(H₂O)–PH₂", "ωB97M-V": -296.6, "PBE0-D3(BJ)": -282.3, "r²SCAN-D4": -287.9, "LC-ωPBE-D3(BJ)": -300.1, "CCSD(T)": -305.8, "ωB97M-V in C-PCM": -290.0}], "agreement": {"margin": 4.0, "all methods": {"on_each_member's_sign": {"agree": 3, "disagree": 0}, "on_each_pair's_order": {"agree": 3, "disagree": 0}}, "PBE0-D3(BJ) against ωB97M-V": {"on_each_member's_sign": {"agree": 3, "disagree": 0}, "on_each_pair's_order": {"agree": 3, "disagree": 0}, "mean_difference": 16.0, "mean_absolute_difference_as_percent_of_the_mean_size": 4.6, "mean_absolute_difference_in_changes_between_members_as_percent_of_their_mean_size": 4.0}, "r²SCAN-D4 against ωB97M-V": {"on_each_member's_sign": {"agree": 3, "disagree": 0}, "on_each_pair's_order": {"agree": 3, "disagree": 0}, "mean_difference": 9.07, "mean_absolute_difference_as_percent_of_the_mean_size": 2.6, "mean_absolute_difference_in_changes_between_members_as_percent_of_their_mean_size": 0.9}, "LC-ωPBE-D3(BJ) against ωB97M-V": {"on_each_member's_sign": {"agree": 3, "disagree": 0}, "on_each_pair's_order": {"agree": 3, "disagree": 0}, "mean_difference": 1.53, "mean_absolute_difference_as_percent_of_the_mean_size": 1.1, "mean_absolute_difference_in_changes_between_members_as_percent_of_their_mean_size": 9.3}, "CCSD(T) against ωB97M-V": {"on_each_member's_sign": {"agree": 3, "disagree": 0}, "on_each_pair's_order": {"agree": 3, "disagree": 0}, "mean_difference": -7.6, "mean_absolute_difference_as_percent_of_the_mean_size": 2.2, "mean_absolute_difference_in_changes_between_members_as_percent_of_their_mean_size": 2.1}, "ωB97M-V in C-PCM against ωB97M-V": {"on_each_member's_sign": {"agree": 3, "disagree": 0}, "on_each_pair's_order": {"agree": 3, "disagree": 0}, "mean_difference": 2.0, "mean_absolute_difference_as_percent_of_the_mean_size": 0.9, "mean_absolute_difference_in_changes_between_members_as_percent_of_their_mean_size": 7.3}}}]}